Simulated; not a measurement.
{"formula": "Pt5CdGe", "space_group": "P4/mmm", "property": "Bader charges", "method": {"name": "r²SCAN, with Bader's analysis of the density", "program": "our DFT code", "known_error": "In our tests on over 100 crystals, our DFT code's and VASP's mean charges of an element differed by 0.01 e in the median, and by about 0.3 e at most, in perchlorates, where our DFT code's match a calculation with all the electrons."}, "notes": ["A Bader charge is not an oxidation state: in a salt it's usually smaller, and in an alloy it also counts how the atoms share the space.", "Our own script averages the atoms' charges, and gives any maximum of the density on a bond between two like atoms of a non-metal or metalloid to those atoms.", "Electrons between the atoms, as in an electride, count as an atom's unless the density has a maximum there.", "The values leave out spin–orbit coupling."], "structure": {"cell": {"a": 3.965, "c": 7.269}, "sites": [["Pt", "1a", 0, 0, 0], ["Pt", "4i", 0, 0.5, 0.2866], ["Cd", "1c", 0.5, 0.5, 0], ["Ge", "1b", 0, 0, 0.5]], "relaxed_in": "r²SCAN", "starting_structure": "a calculated one, made by putting other elements into a structure from the Materials Project or the Crystallography Open Database and relaxing it with the learned potential PET-OMat"}, "values": {"mean_charges_e": {"Pt": -0.32, "Cd": 0.79, "Ge": 0.84}, "mean_basin_volumes_Å3": {"Pt": 18.1, "Cd": 13.1, "Ge": 10.9}}, "ground_state": {"method": "r²SCAN", "program": "our DFT code", "energy_above_hull_meV_per_atom": 8, "magnetic_order": "none"}, "run_times": {"this_property": ["Our DFT code, r²SCAN single point with Bader charges (7 atoms, 810 k-points): 31 s on 4 vCPUs (Intel Xeon)."]}}